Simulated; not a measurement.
{"formula": "La6Co2Ag", "space_group": "Immm", "property": "plasma frequency and Fermi velocity", "method": {"name": "r²SCAN", "program": "The DFT code and BoltzTraP2 26.3.1", "known_error": "In our tests on 28 metals, its plasma frequencies missed the measured ones by 13% in the median and were mostly too high, most of all in the magnets Fe and FeSn, at 1.7 and 2.6 times the measured."}, "notes": ["BoltzTraP2 interpolated the bands from 3736 irreducible k-points. The sums over the Fermi surface are at 300 K, without spin–orbit coupling. The plasma frequency is Drude's, unscreened. All electrons are taken to have one mean free path λ, which isn't calculated. Correlations that make electrons heavier are left out.", "The remaining notes are on the crystal's structure and ground state.", "r²SCAN puts the magnetic metals Cr, Fe and Co too low in energy beside many of their compounds, so one that has been made can seem unstable, most of all where that element is among its competing phases."], "values": {"plasma_frequency_eV": 1.89, "rms_fermi_velocity_1e5_m_per_s": 2.23, "resistivity_times_mean_free_path_1e-16_ohm_m2": 33.6, "lowest_plasma_frequency_eV": 1.81, "highest_plasma_frequency_eV": 1.97, "resistivity_times_mean_free_path_along_best_axis_1e-16_ohm_m2": 30.3, "resistivity_times_mean_free_path_along_worst_axis_1e-16_ohm_m2": 35.8}, "structure": {"cell": {"a": 9.393, "b": 10.408, "c": 10.474}, "sites": [["La", "8l", 0, 0.2913, 0.2057], ["La", "8m", 0.193, 0, 0.1682], ["La", "8n", 0.3099, 0.3283, 0], ["Co", "4g", 0, 0.1671, 0], ["Co", "4i", 0, 0, 0.3583], ["Ag", "2b", 0, 0.5, 0.5], ["Ag", "2d", 0.5, 0, 0.5]], "relaxed_in": "r²SCAN", "starting_structure": "a calculated one from the Alexandria database"}, "ground_state": {"method": "r²SCAN", "program": "dft", "energy_above_hull_meV_per_atom": 27, "magnetic_order": "none"}, "notes_on_the_results": {"notes": ["The plasma frequency is 1.97 eV along a, 1.88 along b and 1.81 along c, with a root mean square of 1.89. On their own k-mesh, these sums have 0.78 states per eV and atom at the Fermi level.", "The resistivity times λ is 30.3 × 10⁻¹⁶ Ω m² along a, 35.4 along b and 35.8 along c, with a harmonic mean of 33.6."]}, "run_times": {"this_property": ["r²SCAN single point with band energies, 16 runs (18 atoms, 96 k-points): from 24 s (bands at 38 k-points) to 2.5 min (bands at 747 k-points) on 16 vCPUs (AMD EPYC), summing to 26 min.", "BoltzTraP2, band interpolation and Boltzmann transport, 5 runs (18 atoms): from 3 s (11 bands, 38 irreducible k-points) to 13 s (12 bands, 1,245 irreducible k-points) on 4 vCPUs (AMD EPYC), summing to 28 s.", "BoltzTraP2, band interpolation and Boltzmann transport (18 atoms, 12 bands, 3,736 irreducible k-points): 79 s on 32 vCPUs (AMD EPYC).", "Together these used 7.7 vCPU-hours."]}}